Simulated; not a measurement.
{"formula": "RaHgO2", "space_group": "R-3m", "property": "spin–orbit splittings at the band edges", "method": {"name": "r²SCAN with spin–orbit coupling", "program": "dft", "known_error": "In our tests on 11 semiconductors with no atom heavier than tellurium, r²SCAN's split-off energies were typically 5% under the measured ones (in Carrier and Wei, arXiv:cond-mat/0403409), while its gaps are usually too narrow, and its spin splittings have had only one test against measurement (Sakano et al., arXiv:1205.3005)."}, "notes": ["The bands, and so the gap, were made self-consistent with spin–orbit coupling, with no atom moved.", "The crystal has an inversion, which with time reversal keeps every level twofold, so no band's spins are split.", "Coordinates of k are in the reciprocal axes of the conventional cell.", "The remaining notes are on the crystal's structure and ground state.", "Nearly all the compounds of Ra from which the hull is built are copies of like elements' compounds, so a missing competing phase is likelier than usual.", "The gap in r²SCAN+rVV10 is typically 20 to 30% too narrow, by our tests."], "values": {"r²SCAN_gap_without_the_coupling_eV": 2.6, "r²SCAN_gap_with_the_coupling_eV": 2.5, "valence_top_at": "zone-boundary point k = (0.5, 0, 0.5)", "conduction_bottom_at": "Γ", "valence_spin_splitting_meV": 0, "valence_spin_splitting_coefficient_α_eV_Å": 0, "conduction_spin_splitting_meV": 0, "conduction_spin_splitting_coefficient_α_eV_Å": 0}, "structure": {"cell": {"a": 4.225, "c": 19.575}, "sites": [["Ra", "3a", 0, 0, 0], ["Hg", "3b", 0, 0, 0.5], ["O", "6c", 0, 0, 0.3998]], "relaxed_in": "r²SCAN+rVV10", "starting_structure": "a guess, made by putting other elements into another crystal's structure, with its cell estimated from like compounds, by learned potentials and a fit to DFT's volumes"}, "ground_state": {"method": "r²SCAN+rVV10", "program": "dft", "energy_above_hull_meV_per_atom": 0, "magnetic_order": "none"}, "notes_on_the_results": {"notes": ["Without the coupling, neither edge is a threefold level that lies clear of the other bands, so no split-off energy is given."]}, "run_times": {"this_property": ["r²SCAN single point, 2 runs (4 atoms): 4 s (108 k-points) and 8 s (392 k-points) on 4 vCPUs (AMD EPYC).", "r²SCAN single point with band energies, 2 runs (4 atoms, 108 k-points): 5 s (bands at 20 k-points) and 6 s (bands at 68 k-points) on 4 vCPUs (AMD EPYC).", "r²SCAN+SOC single point with band energies (4 atoms, 108 k-points, with a search for the band edges over many further k-points): 14 s on 16 vCPUs (AMD EPYC).", "Together these used 5.3 vCPU-minutes."]}}